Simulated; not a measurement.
{"material": "amorphous Zn₄₁Sn₂₅W₂₀Ga₁₄ oxide", "family": "amorphous oxide semiconductors", "design": {"base": "Zn", "second": "Ga", "second_percent": 14, "third": "Sn", "third_percent": 25, "fourth": "W", "fourth_percent": 20}, "nominal_atomic_percent": {"Ga": 5.15, "O": 63.24, "Sn": 9.19, "W": 7.35, "Zn": 15.07}, "method": "One cell of this glass, which learned potentials quenched from the melt and DFT then relaxed. One cell's values scatter about the glass's. Springs kept the hot anions from pairing. So fast a quench leaves more disorder than a real glass has, and the composition may really crystallise or unmix. VASP then calculated the cells in r²SCAN+rVV10 at one k-point, without spin. A cell counts as relaxed if no force is over 0.15 eV/Å. A learned potential proposes how the ions follow a strain or a field, and directions in which it slides are pinned. That can leave one cell's modulus a fifth too high. The moduli are Voigt's averages, an upper bound. Neighbours are counted within 1.32 times the cation's usual distance to its three nearest anions, and their means are over the cations. The mean bond length averages each kind of bond's median. The formation energy is from the elements' crystals and molecules, whose runs had their own cutoff and k-meshes, with no correction. The electrons' responses are plain r²SCAN's. ε∞ is from our DFT code, by perturbation theory on a 3×3×3 mesh, with the cells as VASP had relaxed them. The ions' part of κ is VASP's, with Born charges from a finite field at one k-point. The spectrum is VASP's, of independent electrons on a 3×3×3 mesh, with the empty bands raised by HSE06's shift. Tauc's line is fitted where α is 30,000 to 200,000 per cm, and no gap is given where it ends well below the cells' lowest transitions. The index is at 633 nm, from our DFT code's ε∞, with that spectrum's dispersion.", "check_against_measurements": {"summary": "Against measurements on dense films and bulk glasses of oxides and oxynitrides, this method's mean error, and its root-mean-square error in a change, were: density 1% low and 5% (45 cases); Young's modulus 18% low and 21% (29 cases); index 1% high and 3% (34 cases); dielectric constant κ 3% low and 37% (76 cases); Tauc gap 13% low and 23% (31 cases, and 1 with no value). Over amorphous materials of all sorts, they were 1% high and 2% for 50 bond lengths, and 1% high and 13% for 53 coordination numbers. No formation energy or thermal conductivity was compared. Those cases had ε∞ from VASP's finite field at one k-point, so the index and κ with our DFT code's ε∞ haven't been compared with measurements.", "properties": {"density": {"bar": "met", "least_change_taken_as_resolved": "12%"}, "Young's modulus": {"bar": "missed, with an error in a change of 21% (23% among films), against a bar of 11% and 64% for predicting no change", "least_change_taken_as_resolved": "26%"}, "refractive index": {"bar": "missed, with an error in a change of 4.1% among films, against a bar of 3.5% and 19% for predicting no change", "least_change_taken_as_resolved": "7%"}, "dielectric constant κ": {"bar": "missed, with an error in a change of 37% (45% among films), against a bar of 15% and 90% for predicting no change", "least_change_taken_as_resolved": "57%"}, "mean bond length": {"bar": "missed, with an error in a change of 2.7% among films, against a bar of 2% and 22% for predicting no change", "least_change_taken_as_resolved": "4%"}, "mean coordination number": {"bar": "missed, with an error in a change of 13% (15% among films), against a bar of 10% and 69% for predicting no change", "least_change_taken_as_resolved": "17%"}}}, "atoms_in_the_cell": {"Ga": 6, "O": 63, "Sn": 9, "W": 7, "Zn": 15}, "density_g_per_cm3": 6.212, "youngs_modulus_gpa": 78.452, "mean_coordination": 4.892, "mean_bond_length_angstrom": 1.966, "formation_energy_ev_per_atom": -1.848, "static_dielectric_constant": 13.602, "refractive_index": 2.057, "tauc_gap_ev": 3.267, "bulk_modulus_gpa": 88.278, "shear_modulus_gpa": 29.016, "electronic_dielectric_constant": 4.043, "hse06_gap_between_levels_at_gamma_ev": 2.762, "failures": [], "structure_from_the_learned_potential": {"cubic_cell_side_angstrom": 10.87, "positions_angstrom": {"Ga": [[0.3, 10.18, 2.446], [2.252, 7.453, 9.304], [5.013, 8.161, 5.126], [5.745, 6.571, 9.955], [0.781, 9.482, 10.363], [9.778, 3.974, 8.72]], "O": [[6.202, 5.498, 0.569], [2.092, 6.633, 0.21], [7.343, 7.477, 9.14], [3.549, 9.303, 5.249], [8.001, 2.495, 7.102], [4.222, 7.249, 9.007], [3.5, 4.387, 2.999], [5.52, 2.665, 1.824], [7.083, 1.07, 10.661], [8.5, 1.858, 4.518], [3.73, 6.78, 2.617], [6.079, 8.225, 3.655], [4.311, 0.384, 0.132], [8.775, 9.697, 10.357], [10.83, 10.022, 4.33], [5.834, 8.682, 6.736], [5.992, 4.001, 5.98], [0.565, 6.215, 2.271], [1.708, 0.337, 6.225], [5.368, 7.906, 0.441], [2.733, 2.041, 1.996], [0.358, 8.629, 1.264], [0.162, 10.823, 9.255], [7.038, 10.186, 1.754], [9.887, 5.55, 7.55], [10.07, 2.192, 8.98], [0.794, 8.684, 6.229], [3.144, 4.167, 7.285], [0.741, 4.484, 9.085], [9.322, 10.274, 2.271], [4.272, 6.506, 5.555], [4.635, 10.72, 2.904], [6.091, 1.048, 5.735], [5.668, 5.234, 8.541], [0.289, 7.923, 9.335], [9.58, 1.488, 0.826], [8.671, 4.314, 2.033], [0.218, 2.563, 3.664], [8.118, 4.179, 9.414], [1.645, 8.072, 3.706], [3.554, 3.901, 10.83], [2.505, 9.205, 9.728], [3.545, 2.122, 4.998], [6.296, 5.445, 3.434], [8.004, 7.513, 1.963], [2.894, 8.971, 1.44], [1.932, 1.836, 8.968], [8.776, 4.615, 4.915], [9.626, 6.054, 10.653], [5.788, 9.761, 9.263], [2.177, 6.569, 7.676], [9.768, 0.359, 6.539], [7.53, 10.696, 7.634], [5.086, 2.359, 8.349], [0.586, 3.365, 0.691], [1.086, 0.173, 0.874], [8.833, 8.468, 7.515], [0.311, 3.057, 6.628], [7.978, 10.029, 5.047], [1.217, 5.446, 5.161], [9.36, 7.801, 4.438], [7.08, 6.576, 5.931], [1.925, 10.803, 3.459]], "Sn": [[9.434, 7.038, 8.874], [0.427, 1.211, 7.611], [5.974, 6.903, 2.039], [9.704, 9.241, 5.862], [0.542, 1.646, 10.447], [10.068, 3.051, 2.087], [4.153, 5.939, 7.477], [1.112, 4.927, 7.122], [7.995, 9.01, 3.3]], "W": [[8.314, 0.051, 0.618], [7.06, 5.108, 5.037], [2.153, 7.464, 1.977], [3.893, 3.337, 1.636], [7.871, 1.107, 6.005], [1.778, 9.774, 5.11], [6.923, 9.084, 8.068]], "Zn": [[5.393, 0.905, 9.517], [7.981, 4.762, 0.341], [6.674, 3.564, 8.318], [4.241, 9.302, 10.605], [5.637, 0.704, 1.56], [0.045, 6.672, 4.197], [9.963, 3.144, 5.157], [9.825, 7.151, 1.397], [0.719, 5.241, 0.021], [3.072, 0.066, 1.722], [4.489, 2.734, 6.483], [3.342, 3.124, 9.053], [2.001, 1.996, 3.986], [4.7, 0.748, 4.443], [2.973, 5.666, 4.339]]}}, "structure_relaxed_by_dft": {"cubic_cell_side_angstrom": 10.838, "positions_angstrom": {"Ga": [[0.28, 10.163, 2.444], [2.251, 7.449, 9.257], [5.015, 8.144, 5.129], [5.724, 6.55, 9.93], [0.79, 9.459, 10.349], [9.738, 3.965, 8.686]], "O": [[6.132, 5.457, 0.588], [2.102, 6.62, 0.213], [7.323, 7.445, 9.123], [3.559, 9.293, 5.261], [8.027, 2.505, 7.071], [4.205, 7.238, 8.978], [3.496, 4.393, 3.002], [5.538, 2.682, 1.787], [7.088, 1.077, 10.558], [8.479, 1.872, 4.471], [3.744, 6.789, 2.617], [6.06, 8.219, 3.642], [4.303, 0.409, 0.162], [8.734, 9.625, 10.284], [10.781, 9.982, 4.315], [5.822, 8.648, 6.748], [6.022, 3.987, 5.968], [0.564, 6.189, 2.273], [1.699, 0.298, 6.228], [5.357, 7.899, 0.441], [2.75, 2.056, 1.986], [0.353, 8.592, 1.287], [0.144, 10.788, 9.234], [6.992, 10.162, 1.695], [9.865, 5.542, 7.526], [10.039, 2.185, 8.956], [0.761, 8.63, 6.206], [3.141, 4.156, 7.246], [0.754, 4.46, 9.058], [9.265, 10.247, 2.237], [4.279, 6.481, 5.53], [4.628, 10.634, 2.918], [6.078, 1.063, 5.718], [5.649, 5.21, 8.519], [0.295, 7.894, 9.321], [9.555, 1.472, 0.82], [8.619, 4.291, 2.038], [0.226, 2.558, 3.651], [8.076, 4.164, 9.389], [1.652, 8.035, 3.723], [3.524, 3.927, 10.784], [2.508, 9.212, 9.673], [3.542, 2.097, 4.978], [6.281, 5.434, 3.433], [7.954, 7.48, 1.944], [2.863, 8.958, 1.423], [1.939, 1.817, 8.942], [8.81, 4.646, 4.881], [9.596, 6.018, 10.628], [5.773, 9.733, 9.268], [2.169, 6.557, 7.626], [9.738, 0.364, 6.502], [7.514, 10.681, 7.598], [5.07, 2.348, 8.31], [0.571, 3.362, 0.706], [1.086, 0.179, 0.879], [8.817, 8.451, 7.505], [0.334, 3.03, 6.608], [7.94, 10.015, 5.017], [1.202, 5.415, 5.141], [9.298, 7.769, 4.401], [7.085, 6.577, 5.929], [1.918, 10.766, 3.471]], "Sn": [[9.405, 7.019, 8.865], [0.429, 1.189, 7.591], [5.923, 6.887, 2.041], [9.652, 9.2, 5.831], [0.548, 1.653, 10.417], [10.015, 3.027, 2.093], [4.15, 5.927, 7.448], [1.115, 4.904, 7.098], [7.95, 8.994, 3.266]], "W": [[8.285, 0.043, 0.566], [7.075, 5.108, 5.023], [2.141, 7.442, 1.97], [3.904, 3.366, 1.62], [7.866, 1.109, 5.972], [1.769, 9.711, 5.089], [6.918, 9.072, 8.074]], "Zn": [[5.359, 0.914, 9.496], [7.919, 4.736, 0.348], [6.658, 3.541, 8.273], [4.224, 9.296, 10.589], [5.618, 0.73, 1.618], [10.83, 6.6, 4.192], [9.942, 3.134, 5.154], [9.779, 7.109, 1.408], [0.723, 5.224, 0.027], [3.062, 0.074, 1.747], [4.502, 2.713, 6.443], [3.334, 3.126, 9.017], [2.002, 2.026, 3.976], [4.651, 0.643, 4.5], [2.957, 5.675, 4.33]]}}, "run_times": ["r²SCAN response to a field in our DFT code, 4 runs (98 to 100 atoms): 30 to 33 s each on one H100."]}